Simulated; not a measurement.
{"formula": "UOF4", "space_group": "R3m", "property": "elastic stiffness", "method": {"name": "r²SCAN, from the stresses under small strains with the atoms relaxed, at 0 K", "program": "dft", "known_error": "In our tests of r²SCAN on semiconductors and insulators without moments, the bulk modulus was typically 6% from the measured one (167 crystals), and the shear modulus 4%, mostly too high (57)."}, "notes": ["The values leave out spin–orbit coupling.", "The remaining notes are on the crystal's structure and ground state.", "Where empty 5f levels set the gap, that in r²SCAN can be far narrower than a hybrid functional's, and we haven't tested it against measurement.", "With spin–orbit coupling a gap in r²SCAN is usually too narrow, so it needn't be nearer the real one than the gap without."], "caution": "Some of these results are doubtful; see the notes after them.", "values": {"bulk_modulus_GPa": null, "shear_modulus_GPa": null, "young_modulus_GPa": null, "poisson_ratio": null, "elastically_stable": null, "elastic_constants_GPa": null, "density_g_per_cm3": 5.63}, "structure": {"cell": {"a": 13.348, "c": 5.68}, "sites": [["U", "9b", 0.1379, 0.8621, 0], ["O", "9b", 0.196, 0.804, 0.2012], ["F", "9b", 0.0748, 0.9252, 0.7718], ["F", "9b", 0.0774, 0.9226, 0.261], ["F", "18c", 0.0912, 0.3801, 0.7485]], "relaxed_in": "r²SCAN", "starting_structure": "a measured one from the Crystallography Open Database"}, "ground_state": {"method": "r²SCAN", "program": "dft", "energy_above_hull_meV_per_atom": 27, "magnetic_order": "none"}, "notes_on_the_results": {"notes": ["A strain of about 1% moves atoms by up to 0.23 Å, too far for the stresses to be taken as linear in it, so there are no reliable elastic constants. The crystal is very soft along that motion, or unstable. Atoms of the site F2, counting that element's sites in the structure's order, move furthest, one of them roughly along [122], under the strain ε₁ = −1% (x along a and y in the plane of a and b).", "A linear fit to the stresses all the same gives, in GPa, C₁₁ = 48.1, C₁₂ = 24.0, C₁₃ = 15.2, C₃₃ = 24.3, C₄₄ = 18.0, C₁₄ = −15.4 (atoms relaxed under strains of about 1%, x along a and y in the plane of a and b). By those the crystal would be mechanically unstable, but such a fit can't show that it is. These numbers may be far off, and don't count as results."]}, "run_times": {"this_property": ["r²SCAN relaxation in a fixed cell for the elastic constants, 4 runs (18 atoms, 80 k-points): from 2.7 min (15 steps) to 3.0 min (16 steps) on 16 vCPUs (AMD EPYC), summing to 11 min."]}}